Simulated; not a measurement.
{"formula": "Li6FeF8", "space_group": "Immm", "property": "relaxed structure and formation energy", "method": {"name": "r²SCAN+U (U = 2.5 eV on Fe)", "program": "dft", "known_error": "On oxides and halides with a U in our tests, it missed measured formation enthalpies by 0.03 eV per atom and volumes by 1% on average. Its competing phases and elements may have used any of our builds. Put on one zero, their energies agreed within 0.13 meV per atom in nine of ten, but about one magnetic run in fifty ended in another state."}, "notes": ["A learned potential took the relaxation's first steps, and DFT finished it. No distortion of lower symmetry was looked for, except any that an order of spins or orbitals brings, so the crystal may be unstable against one.", "The hull is built from a list of measured and predicted phases of these elements, in the same method. Most of those were relaxed by a learned potential and then loosely by DFT, which in a few left the potential's cell as it was.", "The energies of the metals with a U, and of O₂, F₂ and Cl₂, each have a shift that is fitted to measured formation enthalpies.", "In our tests on fluorides of Cr and Co, the method favoured the metal's higher valence by about 0.2 eV per metal atom, which bears on the energy above the hull.", "A label such as Li1 counts that element's sites, in the structure's order.", "The formation energy is relative to bcc Li, Fe's fitted energy and F₂'s fitted energy.", "Our list of phases has no other structure of this formula, so none was compared.", "Its gap is called direct or indirect in the zone of the magnetic cell, which is twice as large as the crystal's primitive cell and folds its bands.", "In our tests on five chlorides and bromides, the gap in r²SCAN with a U was up to 1.5 eV too narrow. We have tested no fluoride, whose gap may be several eV too narrow.", "r²SCAN+U can choose the wrong magnetic order, or give one to a crystal that really has none.", "With a U, an order of the d orbitals can distort a crystal far more than it really does."], "caution": "Some of these results are doubtful; see the notes after them.", "structure": {"cell": {"a": 5.764, "b": 5.806, "c": 8.244}, "sites": [["Li", "2a", 0, 0, 0], ["Li", "2c", 0.5, 0.5, 0], ["Li", "8k", 0.25, 0.25, 0.25], ["Fe", "2b", 0, 0.5, 0.5], ["F", "4i", 0, 0, 0.2476], ["F", "4j", 0.5, 0, 0.2479], ["F", "8n", 0.2573, 0.2485, 0]], "relaxed_in": "r²SCAN+U (U = 2.5 eV on Fe)", "before_relaxation": {"source": "a guess, made by putting other elements into a known structure and scaling its cell", "space_group": "Fm-3m", "cell": {"a": 8.508}, "sites": [["Li", "24d", 0, 0.25, 0.25], ["Fe", "4a", 0, 0, 0], ["F", "8c", 0.25, 0.25, 0.25], ["F", "24e", 0.2406, 0, 0]]}}, "values": {"formation_energy_eV_per_atom": -2.987, "energy_above_hull_meV_per_atom": 66, "band_gap_eV": 3.4, "gap_is_direct": true, "least_direct_gap_eV": 3.4, "density_g_per_cm3": 3.0, "volume_Å3_per_atom": 9.2, "magnetic_order": "antiferromagnetic", "kind_of_order_is_decided_in_this_method": true, "net_moment_μB_per_formula_unit": 0.0, "dimensions_of_bonding": 3, "is_polar": false, "nearest_neighbours_Å": {"Fe–F": 2.01, "Li–F": 2.02}, "neighbours": {"Li1, Li2 and Li3": "6 F at 2.02 to 2.08 Å [LiF₆ octahedron]", "Fe": "6 F (4 at 2.01 and 2 at 2.04 Å) [FeF₆ octahedron]", "F1": "6 Li (1 at 2.04, 4 at 2.05 and 1 at 2.08 Å)", "F2 and F3": "1 Fe at 2.01 to 2.04 Å and 4 Li at 2.02 to 2.07 Å"}, "shortest_distances_of_other_pairs_Å": {"Li–Li": 2.88, "Li–Fe": 2.88}, "lowest_mixture_of_other_formulas": [{"formula": "LiF", "space_group": "Fm-3m", "share_of_atoms": 0.8, "formation_energy_eV_per_atom": -3.182, "structure_is_from": "the Materials Project"}, {"formula": "FeF2", "space_group": "P4_2/mnm", "share_of_atoms": 0.2, "formation_energy_eV_per_atom": -2.537, "structure_is_from": "the Materials Project"}], "energy_above_that_mixture_meV_per_atom": 66}, "notes_on_the_results": {"notes": ["The lowest orders that were compared lie within 1 meV per magnetic atom of each other, so in this method the crystal would order only below about 10 K, if at all, unless other pairs of spins couple more strongly.", "The crystal's structure is within 0.1 Å of space group Fm-3m.", "The crystal's relaxation began in space group Fm-3m with 15 atoms in the primitive cell, and didn't keep that symmetry.", "Through its 6 F, each Li shares edges with 8 Li and 2 Fe, and corners with 6 Li (Li–F–Li 178 to 180°). Through its 6 F, Fe shares edges with 12 Li.", "Occupations of the d shells' natural orbitals, out of 1 for each spin, with U = 2.5 eV on Fe: Fe, majority 1.00 × 5 and minority 0.99, 0.11, 0.09, 0.03 × 2.", "The electrons with a U may settle in several states, and this is the lowest that a search found in this cell. The orbitals with a U have less symmetry than the starting structure, and the atoms were free to follow."]}, "run_times": {"relaxation_and_ground_state": ["The learned potential PET-OMat, first guess at the structure, which DFT may not use (15 atoms): 10 s on 4 vCPUs (Intel Xeon).", "r²SCAN+U single point, 2 runs (15 atoms, 4×4×4 k-mesh, spin-polarised): 8 to 10 s each on 4 vCPUs (AMD EPYC).", "r²SCAN+U search for the lowest filling of the orbitals, 3 runs (spin-polarised, light settings): from 11 s (30 atoms, 8 k-points) to 42 s (15 atoms, 16 k-points) on 4 vCPUs, summing to 79 s.", "r²SCAN+U single point, 11 runs: from 5 s (15 atoms, 72 k-points, light settings) to 17 s (30 atoms, 24 k-points, spin-polarised, light settings) on 4 vCPUs, summing to 2.1 min.", "r²SCAN+U single point, 3 runs (30 atoms, 32 k-points, spin-polarised, light settings): 7 to 34 s each on 16 vCPUs (Intel Xeon), summing to 49 s.", "r²SCAN+U relaxation (15 atoms, 4×4×4 k-mesh, spin-polarised, 5 steps): 22 s on 4 vCPUs (Intel Xeon).", "r²SCAN+U relaxation, 5 runs (spin-polarised): from 11 s (15 atoms, 4×4×4 k-mesh, 7 steps) to 37 s (30 atoms, 192 k-points, 2 steps) on 16 vCPUs (Intel Xeon), summing to 98 s.", "r²SCAN+U single point with band energies, 2 runs (30 atoms, 192 k-points, spin-polarised): 18 s (bands at 21 k-points) and 36 s (bands at 77 k-points) on 16 vCPUs (Intel Xeon).", "Together these used 71 vCPU-minutes."]}}